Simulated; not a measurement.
{"formula": "K4La3ScS8", "space_group": "R-3m", "property": "spin–orbit splittings at the band edges", "method": {"name": "r²SCAN with spin–orbit coupling", "program": "dft", "known_error": "In our tests on 11 semiconductors with no atom heavier than tellurium, r²SCAN's split-off energies were typically 5% under the measured ones (in Carrier and Wei, arXiv:cond-mat/0403409), while its gaps are usually too narrow, and its spin splittings have had only one test against measurement (Sakano et al., arXiv:1205.3005)."}, "notes": ["The bands, and so the gap, were made self-consistent with spin–orbit coupling, with no atom moved.", "The crystal has an inversion, which with time reversal keeps every level twofold, so no band's spins are split.", "The remaining notes are on the crystal's structure and ground state.", "The gap in r²SCAN+rVV10 is typically 20 to 30% too narrow, by our tests."], "structure": {"cell": {"a": 8.326, "c": 21.782}, "sites": [["K", "3a", 0, 0, 0], ["K", "9e", 0.5, 0, 0], ["La", "9d", 0.5, 0, 0.5], ["Sc", "3b", 0, 0, 0.5], ["S", "6c", 0, 0, 0.2386], ["S", "18h", 0.1557, 0.8443, 0.5679]], "relaxed_in": "r²SCAN+rVV10", "starting_structure": "a calculated one from the Alexandria database"}, "values": {"r²SCAN_gap_without_the_coupling_eV": 2.57, "r²SCAN_gap_with_the_coupling_eV": 2.53, "valence_top_at": "Γ", "conduction_bottom_at": "Γ", "valence_spin_splitting_meV": 0, "valence_spin_splitting_coefficient_α_eV_Å": 0, "conduction_spin_splitting_meV": 0, "conduction_spin_splitting_coefficient_α_eV_Å": 0}, "ground_state": {"method": "r²SCAN+rVV10", "program": "dft", "energy_above_hull_meV_per_atom": 32, "magnetic_order": "none"}, "notes_on_the_results": {"notes": ["Without the coupling, the conduction edge at Γ has three levels within 187 meV. With it, the second pair of levels there lies 186 meV higher than the first, and the third 190 meV higher. The closest fit to one threefold level has a split-off energy of 6.8 meV. That doesn't count as a value, since they may be unrelated f levels of La.", "Without the coupling, the valence edge isn't a threefold level that lies clear of the other bands, so it gets no split-off energy."]}, "run_times": {"this_property": ["r²SCAN single point, 2 runs (16 atoms): 15 s (3×3×3 k-mesh) and 23 s (108 k-points) on 4 vCPUs (Intel Xeon).", "r²SCAN single point with band energies (16 atoms, 3×3×3 k-mesh, bands at 35 k-points): 16 s on 16 vCPUs (Intel Xeon).", "r²SCAN single point with band energies (16 atoms, 3×3×3 k-mesh, bands at 3 k-points): 10 s on 4 vCPUs (Intel Xeon).", "r²SCAN+SOC single point with band energies (16 atoms, 3×3×3 k-mesh, with a search for the band edges over many further k-points): 19 s on 16 vCPUs (Intel Xeon).", "Together these used 13 vCPU-minutes."]}}